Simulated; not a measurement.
{"formula": "Ca3Cu4Ge4", "space_group": "Immm", "property": "electric field gradients and quadrupole couplings", "method": {"name": "r²SCAN", "program": "dft", "known_error": "In our tests on 74 crystals, 83 quadrupole couplings of various elements lay typically 10% from the measured ones, and within 25% four times in five, though small ones can be far off."}, "notes": ["The gradients are for atoms at rest. Vzz is the tensor's principal value of largest size. A coupling is the size of eQVzz/h, for the isotope's tabulated quadrupole moment Q (Stone, IAEA, INDC(NDS)-0833, 2021). A site's number counts its element's sites in the structure's order."], "caution": "Some of these results are doubtful; see the notes after them.", "structure": {"cell": {"a": 4.254, "b": 6.733, "c": 13.849}, "sites": [["Ca", "2a", 0, 0, 0], ["Ca", "4j", 0.5, 0, 0.3717], ["Cu", "8l", 0, 0.3136, 0.3296], ["Ge", "4h", 0, 0.1852, 0.5], ["Ge", "4i", 0, 0, 0.2207]], "relaxed_in": "r²SCAN", "starting_structure": "a calculated one from the Alexandria database"}, "values": {"sites": {"Ca1": {"Vzz_1e21_V_per_m2": -1.11, "asymmetry": 0.5, "isotope": "43Ca", "quadrupole_coupling_size_MHz": 1.1, "highest_NQR_line_MHz": 0.229}, "Ca2": {"Vzz_1e21_V_per_m2": 1.47, "asymmetry": 0.46, "isotope": "43Ca", "quadrupole_coupling_size_MHz": 1.45, "highest_NQR_line_MHz": 0.303}, "Cu": {"Vzz_1e21_V_per_m2": -2.04, "asymmetry": 0.56, "Vzz_axis": "at 33° to its shortest bond (to Ge)", "isotope": "63Cu", "quadrupole_coupling_size_MHz": 10.8, "highest_NQR_line_MHz": 5.69}, "Ge1": {"Vzz_1e21_V_per_m2": -3.14, "asymmetry": 0.84, "isotope": "73Ge", "quadrupole_coupling_size_MHz": 14.9, "highest_NQR_line_MHz": 2.33}, "Ge2": {"Vzz_1e21_V_per_m2": -3.7, "asymmetry": 0.91, "isotope": "73Ge", "quadrupole_coupling_size_MHz": 17.5, "highest_NQR_line_MHz": 2.72}}}, "ground_state": {"method": "r²SCAN", "program": "dft", "energy_above_hull_meV_per_atom": 40, "magnetic_order": "none"}, "notes_on_the_results": {"notes": ["By Löwdin's projections, Cu's d orbitals hold 9.71 electrons, and dxy + dx²−y² − (dxz + dyz)/2 − dz² is +0.01, with z along the axis of Vzz. These counts move charge from anions to cations, so they compare only between sites with like neighbours, and to about 0.03 electron. A positive imbalance makes Vzz more positive, but uneven p orbitals, which aren't counted, often outweigh it.", "At Ca1, Ca2, Ge1 and Ge2, a coarser mesh of k-points may change the gradient by up to a quarter, or by 0.04 × 10²¹ V/m² where it is small.", "Where the asymmetry is near 1, Vzz's sign and axis say little.", "The remaining notes are on the crystal's structure and ground state.", "Another structure of this formula, one from Alexandria in space group Immm too but with its atoms arranged differently, lies 33 meV per atom below the crystal."]}, "run_times": {"this_property": ["r²SCAN single point with electric field gradients (11 atoms, 1,024 k-points): 12 s on 16 vCPUs (AMD EPYC).", "r²SCAN single point with electric field gradients (11 atoms, 480 k-points): 53 s on 4 vCPUs (Intel Xeon).", "r²SCAN single point (11 atoms, 480 k-points): 54 s on 4 vCPUs (Intel Xeon).", "Together these used 10 vCPU-minutes."]}}